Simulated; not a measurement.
{"formula": "RbAuI3", "space_group": "C2/m", "property": "relaxed structure and ground state", "method": {"name": "r²SCAN+rVV10", "program": "dft", "spin_orbit_shift_from": {"band gap": "r²SCAN+rVV10+SOC", "formation energy": "r²SCAN+rVV10+SOC"}, "in_general": "The crystal is relaxed with density functional theory in a plane-wave PAW code, using r²SCAN+rVV10, with spin. That is r²SCAN, a meta-GGA functional, with the nonlocal rVV10 term for dispersion forces. DFT starts from a learned potential's guess (PET-MAD or PET-OMat) where that lies near the starting structure, and from the starting structure too where the guess goes far. A few collinear magnetic orders are tried wherever a moment survives, and the relaxation keeps the starting symmetry unless such an order lowers it. All this is at 0 K, for perfectly ordered crystals, without zero-point energy, spin–orbit coupling or a Hubbard U."}, "values": {"volume_Å3_per_atom": 39.73, "density_g_per_cm3": 5.54, "formation_energy_eV_per_atom": -0.753, "cohesive_energy_eV_per_atom": 2.55, "band_gap_eV": 0.58, "least_direct_gap_eV": 0.65, "formation_energy_with_spin_orbit_eV_per_atom": -0.737, "band_gap_with_spin_orbit_eV": 0.51, "magnetic_order": "none"}, "structure": {"cell": {"a": 13.411, "b": 7.923, "c": 8.559, "beta": 119.11}, "sites": [["Rb", "4i", 0.2265, 0, 0.7223], ["Au", "2a", 0, 0, 0], ["Au", "2d", 0, 0.5, 0.5], ["I", "4i", 0.2221, 0, 0.1485], ["I", "8j", 0.0355, 0.2625, 0.3094]], "relaxed_in": "r²SCAN+rVV10", "starting_structure": "a measured one from the Crystallography Open Database", "before_relaxation": {"space_group": "C2/m", "cell": {"a": 13.594, "b": 7.932, "c": 8.725, "beta": 119.74}, "sites": [["Rb", "4i", 0.2328, 0, 0.7357], ["Au", "2a", 0, 0, 0], ["Au", "2d", 0, 0.5, 0.5], ["I", "4i", 0.2172, 0, 0.1493], ["I", "8j", 0.0357, 0.2656, 0.3177]]}}, "measured": ["Measured at 295 K: a = 13.594 Å, b = 7.932 Å, c = 8.725 Å and β = 119.74° (Matsushita et al., Acta Crystallographica E, 2005; COD 2206809). The relaxed volume is 2.7% smaller. In the measured cell, the relaxed fractional coordinates put every atom within 0.11 Å of its measured place."], "notes_on_the_results": {"notes": ["Relaxed RbAuI₃: space group C2/m, 10 atoms in the primitive cell, 39.73 Å³ per atom, 5.54 g/cm³", "Neighbours: Rb has 9 I at 3.68 to 4.08 Å [1 more I at 4.88 Å]. Au1 has 6 I (2 at 2.61 and 4 at 3.21 Å, the nearest two 180° apart). Au2 has 6 I (4 at 2.68 and 2 at 3.47 Å) [AuI₄ square]. I1 has 2 Au at 2.61 and 3.47 Å and 3 Rb (1 at 3.68 and 2 at 4.08 Å). I2 has 2 Au at 2.68 and 3.21 Å (163° apart) and 3 Rb (1 at 3.82, 1 at 3.83 and 1 at 3.98 Å).", "Formation energy: −0.753 eV per atom, from bcc Rb (space group Im-3m), fcc Au (space group Fm-3m) and solid I₂ (space group Cmce).", "Magnetism: no moments survive from a start with parallel spins.", "Band gap (r²SCAN+rVV10): 0.58 eV, indirect, from a point near k = (0.67, 0, −0.44) to a point near k = (0, 0.5, 0). The least direct gap is 0.65 eV, at a point near k = (0.01, 0.48, 0). Here k is in the reciprocal axes of the conventional cell.", "Band gap in r²SCAN+rVV10, with spin–orbit coupling: 0.51 eV, against 0.58 eV without it. With it the least direct gap is 0.61 eV. That change is small, as is the mean one in the direct gaps, so these bands are taken not to be inverted by it.", "In r²SCAN+rVV10 the coupling raises the formation energy by 0.016 eV per atom, to −0.737."]}, "run_times": {"this_calculation": ["r²SCAN+rVV10 single point, 2 runs (10 atoms): 10 s (36 k-points) and 21 s (24 k-points, spin-polarised) on 4 vCPUs (AMD EPYC).", "r²SCAN+rVV10 single point (10 atoms, 128 k-points): 12 s on 16 vCPUs (AMD EPYC).", "r²SCAN+rVV10 relaxation, 2 runs (10 atoms): 14 s (100 k-points, 5 steps) and 25 s (48 k-points, 9 steps) on 16 vCPUs (AMD EPYC).", "r²SCAN+rVV10 single point with band energies, 5 runs (10 atoms, 60 k-points): from 8 s (bands at 15 k-points) to 16 s (bands at 118 k-points) on 16 vCPUs (AMD EPYC), summing to 54 s.", "r²SCAN+rVV10+SOC single point with band energies, 2 runs (10 atoms, 36 k-points): 19 s (bands at 13 k-points) and 20 s (with a search for the band edges over many further k-points) on 16 vCPUs (AMD EPYC).", "Together these used 40 vCPU-minutes."]}}